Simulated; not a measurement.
{"material": "amorphous Al₇₀P₃₀ oxide", "nominal_atomic_percent": {"Al": 25.0, "O": 64.29, "P": 10.71}, "how_its_cells_were_made": "The learned potential PET-MAD-S 1.6 cooled 6 melts of about 101 atoms (starting temperature 3600 to 4400 K) at 80 to 96 K/ps, with its pressure corrected to DFT's, to 45% of their starting temperature, and then to 300 K in a few ps. VASP, in r²SCAN+rVV10 without spin, then relaxed each glass's atoms and volume at 0 K. Springs kept the hot anions from pairing. So fast a quench leaves more disorder than a real glass has, and the composition may really crystallise or unmix.", "cell": "Number 2 of 6. One cell's values scatter about the glass's.", "atoms_in_the_cell": {"Al": 25, "O": 65, "P": 11}, "structure": {"method": "A learned potential's quench, last relaxed in r²SCAN+rVV10 by our DFT code.", "cubic_cell_side_angstrom": 10.586, "positions_angstrom": {"Al": [[1.33, 7.9, 7.78], [6.56, 4.16, 1.07], [8.98, 8.17, 5.91], [3.79, 4.82, 0.85], [1.34, 0.48, 1.84], [5.34, 7.12, 0.21], [0.7, 2.27, 4.17], [7.8, 7.44, 3.72], [6.11, 1.84, 5.78], [10.47, 9.87, 10.36], [9.64, 5.37, 0.09], [6.4, 7.17, 7.76], [7.98, 2.96, 3.78], [7.62, 4.44, 9.17], [9.54, 6.19, 7.42], [10.54, 5.7, 4.73], [6.21, 4.36, 6.54], [7.63, 10.44, 3.83], [3.43, 6.16, 9.13], [8.52, 1.58, 8.95], [2.73, 8.32, 0.92], [4.73, 3.12, 8.82], [9.05, 3.32, 6.41], [0.74, 0.15, 8.08], [2.52, 10.36, 4.51]], "O": [[9.76, 2.9, 4.77], [1.96, 6.44, 8.34], [5.03, 6.97, 9.01], [1.26, 0.62, 3.61], [6.34, 6.56, 4.06], [10.58, 7.48, 6.72], [5.83, 2.85, 7.33], [7.82, 8.88, 4.7], [8.08, 0.17, 2.13], [3.7, 4.47, 9.62], [6.19, 3.6, 9.89], [9.29, 6.91, 4.49], [2.43, 4.86, 1.99], [8.87, 9.2, 0.06], [8.28, 1.76, 0.16], [4.95, 5.15, 5.58], [6.64, 8.9, 8.13], [9.95, 4.91, 6.27], [7.87, 8.05, 2.12], [5.4, 5.57, 1.1], [4.33, 1.73, 9.88], [8.79, 1.49, 6.73], [2.02, 2.84, 5.21], [9.57, 6.98, 0.73], [6.2, 0.17, 6.42], [6.95, 3.82, 2.71], [2.16, 8.69, 4.86], [5.4, 7.48, 6.25], [2.81, 8.92, 7.5], [9.37, 0.23, 4.56], [3.36, 9.17, 9.95], [10.31, 0.69, 1.12], [10.08, 0.72, 9.14], [3.52, 10.16, 3.04], [8.08, 4.69, 0.32], [7.09, 1.48, 4.35], [1.32, 9.49, 0.94], [4.55, 2.42, 5.13], [4.41, 3.1, 1.38], [4.64, 8.66, 1.43], [5.97, 9.8, 3.27], [2.67, 1.3, 1.07], [8.09, 7.11, 6.99], [0.47, 0.56, 6.38], [1.64, 6.3, 4.72], [6.68, 5.34, 7.89], [9.32, 5.59, 8.99], [0.39, 4.43, 0.68], [4.68, 10.42, 8.26], [3.07, 0.68, 5.88], [9.14, 9.68, 6.81], [3.35, 6.74, 0.29], [9.11, 2.39, 2.45], [3.96, 7.05, 4.21], [3.33, 2.76, 7.37], [2.23, 7.64, 2.58], [5.06, 0.63, 1.4], [1.1, 2.85, 2.53], [7.0, 0.67, 8.74], [7.11, 7.45, 10.49], [7.47, 3.67, 5.54], [0.57, 9.1, 8.86], [2.35, 0.49, 8.65], [8.58, 3.24, 8.26], [0.11, 5.04, 3.09]], "P": [[5.2, 6.57, 5.07], [9.54, 0.35, 6.05], [3.25, 2.24, 5.95], [3.28, 9.86, 8.62], [4.85, 9.94, 2.32], [2.42, 7.41, 4.06], [8.87, 1.28, 1.46], [1.01, 4.32, 2.08], [8.35, 7.92, 0.68], [4.08, 1.75, 0.76], [6.22, 10.31, 7.87]]}}, "density": {"method": "The volume that VASP's r²SCAN+rVV10 gave after the learned potential's quench.", "known_error": "It was 4% from the measured density (root mean square) in 45 oxide glasses and dense films.", "g_per_cm3": 2.88}, "thermal_conductivity": {"method": "Calculated by the harmonic theory of Allen and Feldman, in r²SCAN+rVV10 without spin, by our plane-wave PAW DFT code. That relaxed the cell's atoms again at its volume, to 0.003 eV/Å, and found its force constants by perturbation theory, at 500 eV and Γ. They were interpolated to 4×4×4 wavevectors, with the long-ranged forces of the Born charges. A mode's diffusivity sums its couplings to the others by the heat flux, and we gave that sum's delta function a Gaussian's standard deviation of 1.5 meV, which is four spacings of the lower half of the modes. The modes have Bose–Einstein statistics, and the structure is frozen at every temperature. Anharmonicity, the long free paths of sound waves, any electrons' heat and a film's interfaces are left out.", "known_error": "It usually reads low, and it failed its check on films. For about 55 bulk oxide glasses at room temperature, it gave a median 0.8 of the measured value, and 0.65 to 1.1 for eight in ten. About a quarter of those were measured as diffusivities, which we multiplied by our own heat capacities. For 19 oxide and nitride films the median was 0.8 too, but that range was 0.5 to 1.6, and it predicted the changes between one laboratory's films no better than assuming none. In–Zn and In–Ga–Zn oxides read 0.45 to 0.75, and no oxide of Hf or Zr could be checked. Other temperatures are nearly unchecked, and the cold values can be much lower still, as Si₃N₄'s was at 100 K.", "cautions": ["Some of these results are doubtful; see the notes after them."], "at_300_k_w_per_m_k": 1.08, "along_x_y_and_z_at_300_k_w_per_m_k": [1.12, 0.999, 1.12], "by_temperature_w_per_m_k": {"100 K": 0.465, "150 K": 0.691, "200 K": 0.86, "250 K": 0.986, "300 K": 1.08, "400 K": 1.2, "500 K": 1.27, "600 K": 1.32}, "notes_on_the_results": {"cautions": ["In this cell, some interpolated modes away from Γ are imaginary, and are left out."]}}, "dielectric_response": {"method": "Perturbation theory in r²SCAN+rVV10 by our DFT code, on a shifted 2×2×2 mesh, with the ions' part from the harmonic modes at Γ. One soft mode can dominate that part in a cell.", "known_error": "These weren't themselves checked against measurements. In 356 oxide cells both constants were a median 2% above those of a method in VASP, whose static constant erred by about 25% against measured oxides. That one was 1.6 to 1.8 times too high for five of nine films with much La or Zr, and only 0.4 to 0.6 of the four highest measured constants, those of Nb₂O₅, SrTa₂O₆, LaLuO₃ and a bismuth borate.", "electronic_dielectric_constant": 2.56, "static_dielectric_constant": 6.45, "mean_born_charges_e": {"Al": 2.81, "O": -1.69, "P": 3.58}}, "run_times": ["r²SCAN+rVV10 relaxation, perturbation theory with a field and Allen–Feldman sums in our DFT code (101 atoms): 303 s on 16 vCPUs (AMD EPYC)."]}